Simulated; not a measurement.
{"material": "Ta2N", "structure_type": "anti-CdI2 type", "space_group": "P-3m1 (164)", "method": "Plane-wave PAW DFT, on a perfect, fully ordered crystal. r²SCAN, PBEsol and RPBE each relaxed it at 0 K within its space group, and searched its primitive cell for a lower electronic or magnetic state. Each keeps its own lattice. The main method is r²SCAN, whose lattice and moments any further method takes, with no such search. Spin–orbit coupling is left out unless it's named. The linearised Boltzmann equation was solved with harmonic phonons and their couplings from density-functional perturbation theory. It leaves out thermal expansion, anharmonicity, defects, and scattering by other electrons or by spins. A mean resistivity is that of the mean conductivity. A mean free path is the Fermi surface's ρλ over the resistivity, unless it's weighted by the current.", "lab_check": "This method missed its lab check. At room temperature the main method differed from the measured phonon-limited resistivities of 10 compounds by a factor of 1.6 on average (7 too low). Studies of one compound can differ by 70%. It differed from 16 less certain values, most of which include defects' resistance, by a factor of 1.9 on average (15 too low).", "conventional_cell_by_method": {"r²SCAN": {"a_A": 3.0738, "c_A": 4.8948}, "PBEsol": {"a_A": 3.078, "c_A": 4.8244}, "RPBE": {"a_A": 3.1148, "c_A": 4.909}}, "primitive_cell_in_r²SCAN": {"vectors_A": [[3.0738, 0.0, 0.0], [-1.5369, 2.662, 0.0], [0.0, 0.0, 4.8948]], "fractional_sites": [["Ta", 0.3333, 0.6667, 0.2569], ["Ta", 0.6667, 0.3333, 0.7431], ["N", 0.0, 0.0, 0.0]]}, "by_method": {"r²SCAN": {"resistivity_uohm_cm": {"295 K": {"along a": 22.4, "along c": 12.7, "mean": 17.8}, "373 K": {"along a": 29.4, "along c": 16.7, "mean": 23.4}, "673 K": {"along a": 56.1, "along c": 31.7, "mean": 44.7}}, "at_295_K": {"mean_free_path_nm": {"along a": 5.12, "along c": 5.81}, "current_weighted_mean_free_path_nm": {"along a": 5.44, "along c": 6.04}}, "on_the_0_K_Fermi_surface": {"electron_phonon_coupling": 0.615, "transport_coupling": {"along a": 0.705, "along c": 0.66}, "log_mean_phonon_meV": 19.4, "squared_plasma_energy_eV2": {"along a": 32.7, "along c": 54.6}}}, "PBEsol": {"resistivity_uohm_cm": {"295 K": {"along a": 17.0, "along c": 10.7, "mean": 14.2}, "373 K": {"along a": 22.5, "along c": 14.1, "mean": 18.8}, "673 K": {"along a": 43.6, "along c": 27.5, "mean": 36.4}}, "at_295_K": {"mean_free_path_nm": {"along a": 6.75, "along c": 7.66}, "current_weighted_mean_free_path_nm": {"along a": 7.19, "along c": 7.94}}, "on_the_0_K_Fermi_surface": {"electron_phonon_coupling": 0.485, "transport_coupling": {"along a": 0.53, "along c": 0.498}, "log_mean_phonon_meV": 21.4, "squared_plasma_energy_eV2": {"along a": 32.1, "along c": 48.7}}}, "RPBE": {"resistivity_uohm_cm": {"295 K": {"along a": 21.0, "along c": 12.6, "mean": 17.1}, "373 K": {"along a": 27.6, "along c": 16.5, "mean": 22.6}, "673 K": {"along a": 53.0, "along c": 31.8, "mean": 43.4}}, "at_295_K": {"mean_free_path_nm": {"along a": 5.65, "along c": 6.41}, "current_weighted_mean_free_path_nm": {"along a": 6.0, "along c": 6.65}}, "on_the_0_K_Fermi_surface": {"electron_phonon_coupling": 0.543, "transport_coupling": {"along a": 0.604, "along c": 0.569}, "log_mean_phonon_meV": 19.6, "squared_plasma_energy_eV2": {"along a": 29.9, "along c": 47.2}}}, "r²SCAN with spin–orbit coupling": {"resistivity_uohm_cm": {"295 K": {"along a": 24.6, "along c": 13.4, "mean": 19.2}, "373 K": {"along a": 32.4, "along c": 17.7, "mean": 25.4}, "673 K": {"along a": 62.2, "along c": 34.2, "mean": 48.9}}, "at_295_K": {"mean_free_path_nm": {"along a": 5.08, "along c": 5.91}, "current_weighted_mean_free_path_nm": {"along a": 5.43, "along c": 6.16}}, "on_the_0_K_Fermi_surface": {"electron_phonon_coupling": 0.598, "transport_coupling": {"along a": 0.681, "along c": 0.631}, "log_mean_phonon_meV": 19.4, "squared_plasma_energy_eV2": {"along a": 29.5, "along c": 51.2}}}}, "mean_resistivity_at_295_K": {"range_across_methods_as_percent_of_their_mean": 29.0, "over_copper's_in_the_same_functional": {"r²SCAN": 10.8, "PBEsol": 8.75, "RPBE": 9.19, "r²SCAN with spin–orbit coupling": 11.6}}, "convergence_in_r²SCAN_at_295_K": {"meshes": {"electrons": [20, 20, 12], "phonons": [5, 5, 3], "scattering": [20, 20, 12]}, "compared_with": {"electrons": [35, 35, 20], "phonons": [7, 7, 5], "scattering": [28, 28, 18]}, "largest_change_of_the_resistivity_along_an_axis_percent": 0.0}, "run_times": ["r²SCAN relaxation of the crystal, with a search for lower electronic states, in the DFT code (3 atoms): 65 s on 16 vCPUs (AMD EPYC).", "PBEsol relaxation of the crystal, with a search for lower electronic states, in the DFT code (3 atoms): 30 s on 32 vCPUs (AMD EPYC).", "RPBE relaxation of the crystal, with a search for lower electronic states, in the DFT code (3 atoms): 33 s on 32 vCPUs (AMD EPYC).", "r²SCAN phonons and phonon-limited resistivity, in the DFT code, 3 runs (3 atoms): 520 to 3,990 s each on 32 vCPUs (AMD EPYC).", "PBEsol phonons and phonon-limited resistivity, in the DFT code, 2 runs (3 atoms): 373 to 395 s each on 32 vCPUs (AMD EPYC).", "RPBE phonons and phonon-limited resistivity, in the DFT code, 2 runs (3 atoms): 263 to 315 s each on 32 vCPUs (AMD EPYC).", "r²SCAN with spin–orbit coupling phonons and phonon-limited resistivity, in the DFT code, 2 runs (3 atoms): 2,359 to 3,192 s each on 32 vCPUs (AMD EPYC)."]}